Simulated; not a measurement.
{"formula": "Ca2NCl", "space_group": "R-3m", "property": "orbital make-up of the electronic states", "method": {"name": "r²SCAN, with Löwdin's projections of the states", "program": "our DFT code", "known_error": "In our tests on 61 crystals, our DFT code and VASP agreed within 0.05 eV on a centre and 1 point on a share nine times in ten, but another choice of orbitals often changes a share by 10 to 60% of itself, and typically moves a centre by 0.1 eV, or by 0.3 for an early metal's d and 0.7 for a metal's p."}, "notes": ["Our DFT code projects the states on free atoms' orbitals, made orthogonal by Löwdin's method, and our own script averages over energy, so counts and shares are approximate.", "A shell's centre is the mean energy of the middle 80% of its filled states, over all its element's atoms, and its marks are the means around their 10% and 90% points. Its count includes its share of the bonds, so a formally empty shell has one too.", "What a shell has below the lowest energy that is counted, as in the 2s bands of N, O and F, is left out, so its count can be short.", "Energies are from the valence-band top, and states are counted down to −12 eV. A shell may have gaps between its marks, so its centre is a mean and needn't be a level. Weight in a distant band can pull a mark far out, and the centre too.", "The shares of the highest filled and the lowest empty state are means over any states that are degenerate with them. Those within 0.3 eV can differ, since a flatter band nearby can outweigh that state.", "The rest of the states lies in shells that aren't named, such as most elements' outer s, or in no orbital, as between the atoms. Most metals' empty p shells aren't projected on, so their neighbours' counts and shares take in part of that weight.", "The empty d shell of Ca is projected on for the shares, and not for the counts.", "The d shell of Ca is wide enough to take in part of the neighbours' states, so its weight in the filled states can be too high.", "The remaining notes are on the crystal's structure and ground state.", "The gap in r²SCAN is typically 20 to 30% too narrow, by our tests."], "structure": {"cell": {"a": 3.647, "c": 19.728}, "sites": [["Ca", "6c", 0, 0, 0.2713], ["N", "3a", 0, 0, 0], ["Cl", "3b", 0, 0, 0.5]], "relaxed_in": "r²SCAN", "starting_structure": "a calculated one from the Materials Project"}, "values": {"filled_shells": {"N 2p": {"electrons_per_atom": 4.9, "centre_eV": -0.4, "lower_mark_eV": -1.0, "upper_mark_eV": -0.1}, "Cl 3p": {"electrons_per_atom": 5.8, "centre_eV": -4.71, "lower_mark_eV": -5.4, "upper_mark_eV": -3.8}}, "shares_within_0.3_eV_of_the_valence_band_top_percent": {"N 2p": 76, "Ca 3d": 20, "Cl 3p": 1, "the rest": 3}, "shares_within_0.3_eV_of_the_conduction_band_bottom_percent": {"Ca 3d": 92, "N 2p": 1, "the rest": 7}, "shares_of_the_highest_filled_state_percent": {"N 2p": 78, "Ca 3d": 19, "Cl 3p": 1, "the rest": 2}, "shares_of_the_lowest_empty_state_percent": {"Ca 3d": 93, "the rest": 7}}, "ground_state": {"method": "r²SCAN", "program": "our DFT code", "energy_above_hull_meV_per_atom": 0, "magnetic_order": "none"}, "notes_on_the_results": {"notes": ["The remaining notes are on the crystal's structure and ground state.", "An estimate puts this formula's other structure higher. It rests on a stored DFT result in ABINIT's r²SCAN, shifted by a fit to the scale of our DFT code's r²SCAN. Only the shift depends on a structure that a learned potential relaxed."]}, "run_times": {"this_property": ["Our DFT code, r²SCAN single point with density of states, 2 runs (4 atoms, 8×8×8 k-mesh, 18×18×18 k-mesh for the density of states): 18 to 20 s each on 4 vCPUs (AMD EPYC).", "Of these, the runs added for the analysis of the shells (methods run: r²SCAN) used 72 vCPU-seconds.", "Of these, the runs added for the analysis of the band edges (methods run: r²SCAN) used 80 vCPU-seconds.", "A calculation may also rest on runs that weren't added for it."]}}